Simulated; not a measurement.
{"material": "amorphous Ga₀.₆Zr₀.₄O₁.₇ on GaN", "family": "amorphous insulators on GaN and silicon carbide", "design": {"channel": "GaN", "host": "Ga", "guest": "Zr", "share": 0.4, "nitrogen": 0}, "what": "one periodic stack of amorphous Ga₀.₆Zr₀.₄O₁.₇ and GaN(0001), with two interfaces", "formula": "Ga146Zr17H18N120O82", "method": "Quenched from the melt with the learned potential PET-MAD, and partly relaxed in r²SCAN with the channel's inner planes held. The barriers use this stack's line-up, HSE06 edges for the channel, and dielectric-dependent PBE0 edges for the vibrating glass. The channel is two mirrored halves, whose backs are capped with hydrogen and face each other across a gap.", "check_against_measurements": {"summary": "Barriers for holes were compared with 18 photoemission values from three groups, mostly of simple oxides on GaN. A change of insulator within one group's values was 0.63 eV off, against 1.03 eV for predicting no change, but among the metal oxides alone it was hardly better than predicting no change. Barriers for electrons failed the same check (1.6 eV off, no better than no change), and oxynitrides, the interface's own dipole and the other properties are unchecked.", "properties": {"barrier for holes": {"bar": "missed, with an error in a change of 0.63 eV, where 0.5 was allowed and predicting no change gives 1.03", "least_change_taken_as_resolved": "0.65 eV"}}, "failed": {"barrier for electrons": "an error in a change of 1.63 eV, against a bar of 0.50 and 1.60 for predicting no change"}}, "known_limit": "Against 12 measured cases on GaN and SiC, ten of this method's conduction edges were within about 0.8 eV, as often high as low. MgO's was about 3 eV too low, and that of an oxide of Al and Ti 1.5 eV too high. So a change in the barrier for electrons between insulators was no better than predicting none.", "caveats": ["By our own rule, a cell is partly crystallised if its cations' strongest Bragg peak is over half a perfect crystal's. Glassy ones have 0.15 to 0.4 of it, and some lie between.", "The hybrid's gaps of these glasses can miss those of real films by about 2 eV either way. Silica's is 9.9 eV against a measured 8.9 (Afanas'ev and Stesmans, 2000), and MgO's barriers on GaN are 2.3 eV for holes and 0.1 for electrons, against a measured 1.2 and 2.8 (Supardan and colleagues, 2019)."], "against_photoemission": "This very pair wasn't compared. In the check's Ga₂O₃ on GaN, the insulator's conduction edge over the channel's valence edge is 0.38 eV below one group's measured value, and the barrier for holes is within 0.1 eV of one group's measured value. This design may miss by another amount.", "quench_ps": 13.8, "partly_crystallised": false, "strongest_bragg_peak_of_the_cations": 0.317, "barriers_ev": {"electrons": 1.551, "holes": 0.585}, "r2scan_gap_at_one_k_point_ev": 1.87, "largest_force_left_ev_angstrom": 0.088, "structure_from_learned_potential": {"lattice_angstrom": [[9.567, 5.524, 0.0], [-9.567, 5.524, 0.0], [0.0, 0.0, 46.481]], "sites_fractional": [["Ga", 0.0035, 0.5002, 0.6048], ["Ga", 0.166, 0.8307, 0.6041], ["Ga", 0.9978, 0.9914, 0.6005], ["Ga", 0.1589, 0.3257, 0.6047], ["Ga", 0.333, 0.6664, 0.6039], ["Ga", 0.3331, 0.1646, 0.6057], ["Ga", 0.499, 0.4958, 0.6041], ["Ga", 0.665, 0.8296, 0.6033], ["Ga", 0.4999, 0.9931, 0.6038], ["Ga", 0.6693, 0.3286, 0.6025], ["Ga", 0.8317, 0.662, 0.6016], ["Ga", 0.8258, 0.1623, 0.6029], ["N", 0.1665, 0.6656, 0.5899], ["N", 0.3332, 0.9981, 0.5913], ["N", 0.1669, 0.1635, 0.5903], ["N", 0.3287, 0.4944, 0.5917], ["N", 0.499, 0.8288, 0.589], ["N", 0.5001, 0.3288, 0.5906], ["N", 0.6646, 0.6622, 0.5893], ["N", 0.8316, 0.9973, 0.5893], ["N", 0.6615, 0.1598, 0.5887], ["N", 0.8357, 0.4971, 0.5896], ["N", 0.0003, 0.827, 0.5887], ["N", 0.9953, 0.3306, 0.5903], ["Ga", 0.1665, 0.6666, 0.548], ["Ga", 0.3335, 0.0, 0.5486], ["Ga", 0.1677, 0.1671, 0.548], ["Ga", 0.3327, 0.4994, 0.5486], ["Ga", 0.4999, 0.8329, 0.5476], ["Ga", 0.4999, 0.3325, 0.5482], ["Ga", 0.6662, 0.6662, 0.5476], ["Ga", 0.8324, 0.9996, 0.5475], ["Ga", 0.6659, 0.1654, 0.5473], ["Ga", 0.8342, 0.4995, 0.5477], ["Ga", 0.0005, 0.8322, 0.547], ["Ga", 0.9994, 0.3334, 0.5481], ["N", 0.0, 0.5, 0.534], ["N", 0.1667, 0.8333, 0.534], ["N", 0.0, 0.0, 0.534], ["N", 0.1667, 0.3333, 0.534], ["N", 0.3333, 0.6667, 0.534], ["N", 0.3333, 0.1667, 0.534], ["N", 0.5, 0.5, 0.534], ["N", 0.6667, 0.8333, 0.534], ["N", 0.5, 0.0, 0.534], ["N", 0.6667, 0.3333, 0.534], ["N", 0.8333, 0.6667, 0.534], ["N", 0.8333, 0.1667, 0.534], ["Ga", 0.0, 0.5, 0.4919], ["Ga", 0.1667, 0.8333, 0.4919], ["Ga", 0.0, 0.0, 0.4919], ["Ga", 0.1667, 0.3333, 0.4919], ["Ga", 0.3333, 0.6667, 0.4919], ["Ga", 0.3333, 0.1667, 0.4919], ["Ga", 0.5, 0.5, 0.4919], ["Ga", 0.6667, 0.8333, 0.4919], ["Ga", 0.5, 0.0, 0.4919], ["Ga", 0.6667, 0.3333, 0.4919], ["Ga", 0.8333, 0.6667, 0.4919], ["Ga", 0.8333, 0.1667, 0.4919], ["N", 0.1667, 0.6667, 0.4781], ["N", 0.3333, 1.0, 0.4781], ["N", 0.1667, 0.1667, 0.4781], ["N", 0.3333, 0.5, 0.4781], ["N", 0.5, 0.8333, 0.4781], ["N", 0.5, 0.3333, 0.4781], ["N", 0.6667, 0.6667, 0.4781], ["N", 0.8333, 1.0, 0.4781], ["N", 0.6667, 0.1667, 0.4781], ["N", 0.8333, 0.5, 0.4781], ["N", 0.0, 0.8333, 0.4781], ["N", 1.0, 0.3333, 0.4781], ["Ga", 0.1667, 0.6667, 0.436], ["Ga", 0.3333, 1.0, 0.436], ["Ga", 0.1667, 0.1667, 0.436], ["Ga", 0.3333, 0.5, 0.436], ["Ga", 0.5, 0.8333, 0.436], ["Ga", 0.5, 0.3333, 0.436], ["Ga", 0.6667, 0.6667, 0.436], ["Ga", 0.8333, 1.0, 0.436], ["Ga", 0.6667, 0.1667, 0.436], ["Ga", 0.8333, 0.5, 0.436], ["Ga", 0.0, 0.8333, 0.436], ["Ga", 1.0, 0.3333, 0.436], ["N", 0.0, 0.5, 0.4222], ["N", 0.1667, 0.8333, 0.4222], ["N", 0.0, 0.0, 0.4222], ["N", 0.1667, 0.3333, 0.4222], ["N", 0.3333, 0.6667, 0.4222], ["N", 0.3333, 0.1667, 0.4222], ["N", 0.5, 0.5, 0.4222], ["N", 0.6667, 0.8333, 0.4222], ["N", 0.5, 0.0, 0.4222], ["N", 0.6667, 0.3333, 0.4222], ["N", 0.8333, 0.6667, 0.4222], ["N", 0.8333, 0.1667, 0.4222], ["Ga", 0.0, 0.5, 0.3801], ["Ga", 0.1667, 0.8333, 0.3801], ["Ga", 0.0, 0.0, 0.3801], ["Ga", 0.1667, 0.3333, 0.3801], ["Ga", 0.3333, 0.6667, 0.3801], ["Ga", 0.3333, 0.1667, 0.3801], ["Ga", 0.5, 0.5, 0.3801], ["Ga", 0.6667, 0.8333, 0.3801], ["Ga", 0.5, 0.0, 0.3801], ["Ga", 0.6667, 0.3333, 0.3801], ["Ga", 0.8333, 0.6667, 0.3801], ["Ga", 0.8333, 0.1667, 0.3801], ["N", 0.1667, 0.6667, 0.3664], ["N", 0.3333, 1.0, 0.3664], ["N", 0.1667, 0.1667, 0.3664], ["N", 0.3333, 0.5, 0.3664], ["N", 0.5, 0.8333, 0.3664], ["N", 0.5, 0.3333, 0.3664], ["N", 0.6667, 0.6667, 0.3664], ["N", 0.8333, 1.0, 0.3664], ["N", 0.6667, 0.1667, 0.3664], ["N", 0.8333, 0.5, 0.3664], ["N", 0.0, 0.8333, 0.3664], ["N", 1.0, 0.3333, 0.3664], ["H", 0.3333, 1.0, 0.3444], ["H", 0.1667, 0.1667, 0.3444], ["H", 0.3333, 0.5, 0.3444], ["H", 0.5, 0.8333, 0.3444], ["H", 0.6667, 0.6667, 0.3444], ["H", 0.6667, 0.1667, 0.3444], ["H", 0.8333, 0.5, 0.3444], ["H", 0.0, 0.8333, 0.3444], ["H", 1.0, 0.3333, 0.3444], ["Ga", 0.0064, 0.5015, 0.0007], ["Ga", 0.1725, 0.833, 0.9996], ["Ga", 0.9997, 0.9987, 0.007], ["Ga", 0.1656, 0.3332, 0.0002], ["Ga", 0.3328, 0.6627, 0.0014], ["Ga", 0.3358, 0.1674, 0.9973], ["Ga", 0.4953, 0.4967, 0.9982], ["Ga", 0.6664, 0.8331, 0.0004], ["Ga", 0.5004, 0.9987, 0.9993], ["Ga", 0.6617, 0.3268, 0.0003], ["Ga", 0.8286, 0.663, 0.9993], ["Ga", 0.8349, 0.1677, 0.0005], ["N", 0.1674, 0.6664, 0.0151], ["N", 0.3365, 0.0043, 0.0135], ["N", 0.1687, 0.1647, 0.0134], ["N", 0.333, 0.4965, 0.0146], ["N", 0.5009, 0.8336, 0.014], ["N", 0.4987, 0.3333, 0.0132], ["N", 0.6639, 0.664, 0.0133], ["N", 0.8333, 0.9985, 0.0149], ["N", 0.6659, 0.1641, 0.0141], ["N", 0.833, 0.4976, 0.0125], ["N", 0.9992, 0.8293, 0.0124], ["N", 0.0002, 0.333, 0.0143], ["Ga", 0.1669, 0.6665, 0.0563], ["Ga", 0.3345, 0.0015, 0.0553], ["Ga", 0.1694, 0.1683, 0.0562], ["Ga", 0.3341, 0.4999, 0.0559], ["Ga", 0.4999, 0.8338, 0.0558], ["Ga", 0.4997, 0.3336, 0.0553], ["Ga", 0.6656, 0.6657, 0.0554], ["Ga", 0.8318, 0.9998, 0.0569], ["Ga", 0.666, 0.1661, 0.0558], ["Ga", 0.8332, 0.4992, 0.0553], ["Ga", 0.0001, 0.8309, 0.0561], ["Ga", 0.0003, 0.3335, 0.056], ["N", 0.0, 0.5, 0.0696], ["N", 0.1667, 0.8333, 0.0696], ["N", 0.0, 0.0, 0.0696], ["N", 0.1667, 0.3333, 0.0696], ["N", 0.3333, 0.6667, 0.0696], ["N", 0.3333, 0.1667, 0.0696], ["N", 0.5, 0.5, 0.0696], ["N", 0.6667, 0.8333, 0.0696], ["N", 0.5, 0.0, 0.0696], ["N", 0.6667, 0.3333, 0.0696], ["N", 0.8333, 0.6667, 0.0696], ["N", 0.8333, 0.1667, 0.0696], ["Ga", 0.0, 0.5, 0.1118], ["Ga", 0.1667, 0.8333, 0.1118], ["Ga", 0.0, 0.0, 0.1118], ["Ga", 0.1667, 0.3333, 0.1118], ["Ga", 0.3333, 0.6667, 0.1118], ["Ga", 0.3333, 0.1667, 0.1118], ["Ga", 0.5, 0.5, 0.1118], ["Ga", 0.6667, 0.8333, 0.1118], ["Ga", 0.5, 0.0, 0.1118], ["Ga", 0.6667, 0.3333, 0.1118], ["Ga", 0.8333, 0.6667, 0.1118], ["Ga", 0.8333, 0.1667, 0.1118], ["N", 0.1667, 0.6667, 0.1255], ["N", 0.3333, 1.0, 0.1255], ["N", 0.1667, 0.1667, 0.1255], ["N", 0.3333, 0.5, 0.1255], ["N", 0.5, 0.8333, 0.1255], ["N", 0.5, 0.3333, 0.1255], ["N", 0.6667, 0.6667, 0.1255], ["N", 0.8333, 1.0, 0.1255], ["N", 0.6667, 0.1667, 0.1255], ["N", 0.8333, 0.5, 0.1255], ["N", 0.0, 0.8333, 0.1255], ["N", 1.0, 0.3333, 0.1255], ["Ga", 0.1667, 0.6667, 0.1676], ["Ga", 0.3333, 1.0, 0.1676], ["Ga", 0.1667, 0.1667, 0.1676], ["Ga", 0.3333, 0.5, 0.1676], ["Ga", 0.5, 0.8333, 0.1676], ["Ga", 0.5, 0.3333, 0.1676], ["Ga", 0.6667, 0.6667, 0.1676], ["Ga", 0.8333, 1.0, 0.1676], ["Ga", 0.6667, 0.1667, 0.1676], ["Ga", 0.8333, 0.5, 0.1676], ["Ga", 0.0, 0.8333, 0.1676], ["Ga", 1.0, 0.3333, 0.1676], ["N", 0.0, 0.5, 0.1814], ["N", 0.1667, 0.8333, 0.1814], ["N", 0.0, 0.0, 0.1814], ["N", 0.1667, 0.3333, 0.1814], ["N", 0.3333, 0.6667, 0.1814], ["N", 0.3333, 0.1667, 0.1814], ["N", 0.5, 0.5, 0.1814], ["N", 0.6667, 0.8333, 0.1814], ["N", 0.5, 0.0, 0.1814], ["N", 0.6667, 0.3333, 0.1814], ["N", 0.8333, 0.6667, 0.1814], ["N", 0.8333, 0.1667, 0.1814], ["Ga", 0.0, 0.5, 0.2235], ["Ga", 0.1667, 0.8333, 0.2235], ["Ga", 0.0, 0.0, 0.2235], ["Ga", 0.1667, 0.3333, 0.2235], ["Ga", 0.3333, 0.6667, 0.2235], ["Ga", 0.3333, 0.1667, 0.2235], ["Ga", 0.5, 0.5, 0.2235], ["Ga", 0.6667, 0.8333, 0.2235], ["Ga", 0.5, 0.0, 0.2235], ["Ga", 0.6667, 0.3333, 0.2235], ["Ga", 0.8333, 0.6667, 0.2235], ["Ga", 0.8333, 0.1667, 0.2235], ["N", 0.1667, 0.6667, 0.2373], ["N", 0.3333, 1.0, 0.2373], ["N", 0.1667, 0.1667, 0.2373], ["N", 0.3333, 0.5, 0.2373], ["N", 0.5, 0.8333, 0.2373], ["N", 0.5, 0.3333, 0.2373], ["N", 0.6667, 0.6667, 0.2373], ["N", 0.8333, 1.0, 0.2373], ["N", 0.6667, 0.1667, 0.2373], ["N", 0.8333, 0.5, 0.2373], ["N", 0.0, 0.8333, 0.2373], ["N", 1.0, 0.3333, 0.2373], ["H", 0.3333, 1.0, 0.2592], ["H", 0.1667, 0.1667, 0.2592], ["H", 0.3333, 0.5, 0.2592], ["H", 0.5, 0.8333, 0.2592], ["H", 0.6667, 0.6667, 0.2592], ["H", 0.6667, 0.1667, 0.2592], ["H", 0.8333, 0.5, 0.2592], ["H", 0.0, 0.8333, 0.2592], ["H", 1.0, 0.3333, 0.2592], ["O", 0.5225, 0.3507, 0.7817], ["Zr", 0.6412, 0.6922, 0.8268], ["O", 0.4655, 0.6209, 0.7984], ["O", 0.7736, 0.5138, 0.9024], ["O", 0.6539, 0.1437, 0.9118], ["Ga", 0.6472, 0.6645, 0.9452], ["O", 0.6565, 0.3136, 0.9598], ["Ga", 0.0865, 0.4926, 0.9247], ["O", 0.7194, 0.3198, 0.6403], ["O", 0.16, 0.1497, 0.9136], ["Ga", 0.9862, 0.8196, 0.6638], ["O", 0.7206, 0.5892, 0.7378], ["O", 0.1169, 0.7914, 0.8587], ["O", 0.7544, 0.8794, 0.7335], ["Ga", 0.4517, 0.741, 0.7713], ["Ga", 0.9965, 0.2023, 0.774], ["Ga", 0.9573, 0.8428, 0.7835], ["O", 0.8273, 0.1414, 0.9626], ["O", 0.7751, 0.7702, 0.7962], ["Ga", 0.6356, 0.3833, 0.8152], ["O", 0.0028, 0.0574, 0.8576], ["O", 0.4692, 0.6634, 0.7375], ["Zr", 0.9554, 0.9762, 0.7175], ["Zr", 0.473, 0.1375, 0.9299], ["O", 0.9768, 0.3645, 0.7821], ["O", 0.5575, 0.6741, 0.6886], ["Ga", 0.1784, 0.6884, 0.6673], ["Zr", 0.9829, 0.3519, 0.8302], ["Ga", 0.4511, 0.3127, 0.8633], ["O", 0.6311, 0.9948, 0.6958], ["Zr", 0.1033, 0.3736, 0.684], ["O", 0.1689, 0.3245, 0.9619], ["Zr", 0.7064, 0.0137, 0.9333], ["O", 0.9824, 0.8409, 0.9034], ["Ga", 0.6387, 0.6914, 0.7248], ["O", 0.5189, 0.9826, 0.6432], ["O", 0.9056, 0.1384, 0.8119], ["O", 0.5144, 0.4885, 0.6434], ["O", 0.7039, 0.2984, 0.738], ["O", 0.832, 0.6574, 0.6418], ["O", 0.793, 0.4751, 0.7945], ["O", 0.0946, 0.5645, 0.8194], ["O", 0.2283, 0.5789, 0.6929], ["O", 0.9863, 0.1422, 0.6918], ["O", 0.3171, 0.2446, 0.8335], ["O", 0.3302, 0.6952, 0.6429], ["Zr", 0.8203, 0.4718, 0.9415], ["Zr", 0.7373, 0.3035, 0.8808], ["Ga", 0.6896, 0.4268, 0.7585], ["O", 0.9484, 0.542, 0.7404], ["O", 0.0279, 0.5234, 0.6454], ["O", 0.0882, 0.3792, 0.7293], ["Zr", 0.0644, 0.5744, 0.7766], ["O", 0.973, 0.9628, 0.64], ["Ga", 0.6744, 0.9977, 0.7368], ["O", 0.5264, 0.1812, 0.6798], ["O", 0.2092, 0.8445, 0.9621], ["O", 0.6671, 0.4799, 0.6837], ["O", 0.8368, 0.7842, 0.69], ["O", 0.8067, 0.1296, 0.6429], ["O", 0.3197, 0.9654, 0.9104], ["O", 0.8912, 0.3436, 0.691], ["Ga", 0.002, 0.0221, 0.8972], ["Ga", 0.2511, 0.2511, 0.7287], ["O", 0.3845, 0.3926, 0.8889], ["O", 0.1088, 0.9609, 0.6909], ["Zr", 0.3327, 0.8016, 0.9382], ["O", 0.1609, 0.2856, 0.7992], ["O", 0.2888, 0.3663, 0.695], ["O", 0.5449, 0.4775, 0.8315], ["O", 0.36, 0.1967, 0.9575], ["Ga", 0.2788, 0.5283, 0.7323], ["O", 0.0251, 0.7243, 0.7936], ["Zr", 0.9768, 0.6506, 0.8349], ["O", 0.1585, 0.68, 0.9122], ["Zr", 0.3108, 0.0202, 0.6793], ["O", 0.5517, 0.9252, 0.7665], ["O", 0.4936, 0.5034, 0.9578], ["O", 0.8305, 0.9998, 0.9051], ["Zr", 0.3747, 0.3992, 0.797], ["O", 0.0808, 0.0001, 0.8001], ["O", 0.3465, 0.1787, 0.7096], ["Ga", 0.9086, 0.6713, 0.7232], ["O", 0.9043, 0.385, 0.9126], ["O", 0.5233, 0.2669, 0.8975], ["O", 0.0829, 0.1285, 0.7463], ["O", 0.5062, 0.9952, 0.9587], ["O", 0.9838, 0.8364, 0.7437], ["Ga", 0.8144, 0.688, 0.8897], ["O", 0.8832, 0.4501, 0.8517], ["Ga", 0.1256, 0.1336, 0.826], ["Zr", 0.8362, 0.4676, 0.6694], ["O", 0.6803, 0.8325, 0.9608], ["O", 0.005, 0.5098, 0.9606], ["O", 0.7984, 0.6385, 0.959], ["O", 0.4473, 0.6431, 0.8607], ["O", 0.6848, 0.8681, 0.852], ["O", 0.3285, 0.8506, 0.6873], ["O", 0.8069, 0.6794, 0.8503], ["O", 0.1397, 0.3846, 0.8537], ["Ga", 0.6561, 0.1332, 0.6655], ["O", 0.3306, 0.4009, 0.7536], ["O", 0.6656, 0.6966, 0.9058], ["O", 0.8156, 0.1963, 0.8585], ["O", 0.1059, 0.2864, 0.6433], ["O", 0.9926, 0.664, 0.6874], ["O", 0.2286, 0.4687, 0.9129], ["Ga", 0.9532, 0.1053, 0.654], ["O", 0.6411, 0.7979, 0.6422], ["O", 0.8484, 0.1503, 0.7453], ["O", 0.2579, 0.6412, 0.7622], ["O", 0.3357, 0.1712, 0.6461], ["O", 0.5921, 0.2756, 0.8469], ["O", 0.3301, 0.6594, 0.9627], ["Ga", 0.6748, 0.6574, 0.6619], ["Zr", 0.4945, 0.8107, 0.6715], ["Ga", 0.5722, 0.775, 0.885], ["O", 0.1541, 0.8344, 0.6448], ["Ga", 0.8332, 0.0458, 0.8469], ["O", 0.5161, 0.8454, 0.9134], ["Zr", 0.4616, 0.3341, 0.676], ["Ga", 0.8827, 0.3316, 0.7336], ["Zr", 0.2912, 0.3245, 0.9319], ["Ga", 0.1462, 0.8313, 0.8964], ["Ga", 0.2955, 0.4843, 0.875]]}, "structure_after_r2scan": {"lattice_angstrom": [[9.567, 5.524, 0.0], [-9.567, 5.524, 0.0], [0.0, 0.0, 46.481]], "sites_fractional": [["Ga", 0.0061, 0.5034, 0.6047], ["Ga", 0.1687, 0.834, 0.604], ["Ga", 0.9997, 0.9943, 0.6008], ["Ga", 0.1615, 0.3296, 0.6046], ["Ga", 0.3353, 0.6696, 0.6044], ["Ga", 0.3357, 0.1678, 0.6057], ["Ga", 0.5021, 0.4991, 0.604], ["Ga", 0.6668, 0.8321, 0.6035], ["Ga", 0.5015, 0.9956, 0.6035], ["Ga", 0.6719, 0.3317, 0.6026], ["Ga", 0.8342, 0.6657, 0.6016], ["Ga", 0.8284, 0.1653, 0.6025], ["N", 0.1693, 0.6688, 0.5899], ["N", 0.3353, 0.0011, 0.591], ["N", 0.1688, 0.1664, 0.5905], ["N", 0.3314, 0.4977, 0.5918], ["N", 0.501, 0.831, 0.589], ["N", 0.5027, 0.3317, 0.5905], ["N", 0.6672, 0.6656, 0.5892], ["N", 0.8335, 0.9996, 0.5893], ["N", 0.6638, 0.1629, 0.5887], ["N", 0.838, 0.5004, 0.5897], ["N", 0.0027, 0.8305, 0.5888], ["N", 0.9977, 0.3336, 0.5901], ["Ga", 0.167, 0.6671, 0.5481], ["Ga", 0.3338, 0.0005, 0.5485], ["Ga", 0.1679, 0.1674, 0.5482], ["Ga", 0.333, 0.5, 0.5487], ["Ga", 0.5001, 0.833, 0.5477], ["Ga", 0.5002, 0.3328, 0.5483], ["Ga", 0.6665, 0.6667, 0.5477], ["Ga", 0.8326, 0.9997, 0.5476], ["Ga", 0.666, 0.1658, 0.5473], ["Ga", 0.8345, 0.5, 0.5478], ["Ga", 0.0007, 0.8327, 0.5472], ["Ga", 0.9997, 0.3338, 0.5481], ["N", 0.0, 0.5, 0.534], ["N", 0.1667, 0.8333, 0.534], ["N", 0.0, 0.0, 0.534], ["N", 0.1667, 0.3333, 0.534], ["N", 0.3333, 0.6667, 0.534], ["N", 0.3333, 0.1667, 0.534], ["N", 0.5, 0.5, 0.534], ["N", 0.6667, 0.8333, 0.534], ["N", 0.5, 0.0, 0.534], ["N", 0.6667, 0.3333, 0.534], ["N", 0.8333, 0.6667, 0.534], ["N", 0.8333, 0.1667, 0.534], ["Ga", 0.0, 0.5, 0.4919], ["Ga", 0.1667, 0.8333, 0.4919], ["Ga", 0.0, 0.0, 0.4919], ["Ga", 0.1667, 0.3333, 0.4919], ["Ga", 0.3333, 0.6667, 0.4919], ["Ga", 0.3333, 0.1667, 0.4919], ["Ga", 0.5, 0.5, 0.4919], ["Ga", 0.6667, 0.8333, 0.4919], ["Ga", 0.5, 0.0, 0.4919], ["Ga", 0.6667, 0.3333, 0.4919], ["Ga", 0.8333, 0.6667, 0.4919], ["Ga", 0.8333, 0.1667, 0.4919], ["N", 0.1667, 0.6667, 0.4781], ["N", 0.3333, 1.0, 0.4781], ["N", 0.1667, 0.1667, 0.4781], ["N", 0.3333, 0.5, 0.4781], ["N", 0.5, 0.8333, 0.4781], ["N", 0.5, 0.3333, 0.4781], ["N", 0.6667, 0.6667, 0.4781], ["N", 0.8333, 1.0, 0.4781], ["N", 0.6667, 0.1667, 0.4781], ["N", 0.8333, 0.5, 0.4781], ["N", 0.0, 0.8333, 0.4781], ["N", 1.0, 0.3333, 0.4781], ["Ga", 0.1667, 0.6667, 0.436], ["Ga", 0.3333, 1.0, 0.436], ["Ga", 0.1667, 0.1667, 0.436], ["Ga", 0.3333, 0.5, 0.436], ["Ga", 0.5, 0.8333, 0.436], ["Ga", 0.5, 0.3333, 0.436], ["Ga", 0.6667, 0.6667, 0.436], ["Ga", 0.8333, 1.0, 0.436], ["Ga", 0.6667, 0.1667, 0.436], ["Ga", 0.8333, 0.5, 0.436], ["Ga", 0.0, 0.8333, 0.436], ["Ga", 1.0, 0.3333, 0.436], ["N", 0.0, 0.5, 0.4222], ["N", 0.1667, 0.8333, 0.4222], ["N", 0.0, 0.0, 0.4222], ["N", 0.1667, 0.3333, 0.4222], ["N", 0.3333, 0.6667, 0.4222], ["N", 0.3333, 0.1667, 0.4222], ["N", 0.5, 0.5, 0.4222], ["N", 0.6667, 0.8333, 0.4222], ["N", 0.5, 0.0, 0.4222], ["N", 0.6667, 0.3333, 0.4222], ["N", 0.8333, 0.6667, 0.4222], ["N", 0.8333, 0.1667, 0.4222], ["Ga", 0.0, 0.5, 0.3801], ["Ga", 0.1667, 0.8333, 0.3801], ["Ga", 0.0, 0.0, 0.3801], ["Ga", 0.1667, 0.3333, 0.3801], ["Ga", 0.3333, 0.6667, 0.3801], ["Ga", 0.3333, 0.1667, 0.3801], ["Ga", 0.5, 0.5, 0.3801], ["Ga", 0.6667, 0.8333, 0.3801], ["Ga", 0.5, 0.0, 0.3801], ["Ga", 0.6667, 0.3333, 0.3801], ["Ga", 0.8333, 0.6667, 0.3801], ["Ga", 0.8333, 0.1667, 0.3801], ["N", 0.1667, 0.6667, 0.3664], ["N", 0.3333, 1.0, 0.3664], ["N", 0.1667, 0.1667, 0.3664], ["N", 0.3333, 0.5, 0.3664], ["N", 0.5, 0.8333, 0.3664], ["N", 0.5, 0.3333, 0.3664], ["N", 0.6667, 0.6667, 0.3664], ["N", 0.8333, 1.0, 0.3664], ["N", 0.6667, 0.1667, 0.3664], ["N", 0.8333, 0.5, 0.3664], ["N", 0.0, 0.8333, 0.3664], ["N", 1.0, 0.3333, 0.3664], ["H", 0.3333, 1.0, 0.3444], ["H", 0.1667, 0.1667, 0.3444], ["H", 0.3333, 0.5, 0.3444], ["H", 0.5, 0.8333, 0.3444], ["H", 0.6667, 0.6667, 0.3444], ["H", 0.6667, 0.1667, 0.3444], ["H", 0.8333, 0.5, 0.3444], ["H", 0.0, 0.8333, 0.3444], ["H", 1.0, 0.3333, 0.3444], ["Ga", 0.0038, 0.5032, 0.0003], ["Ga", 0.1716, 0.835, 0.9997], ["Ga", 0.9998, 0.0012, 0.0065], ["Ga", 0.165, 0.3357, 0.0003], ["Ga", 0.3322, 0.665, 0.0012], ["Ga", 0.3352, 0.1704, 0.9978], ["Ga", 0.4948, 0.4994, 0.9982], ["Ga", 0.6656, 0.8369, 0.9999], ["Ga", 0.499, 0.001, 0.999], ["Ga", 0.6606, 0.3293, 0.0001], ["Ga", 0.8269, 0.6661, 0.9993], ["Ga", 0.8335, 0.1698, 0.0], ["N", 0.1662, 0.6674, 0.0149], ["N", 0.3357, 0.0063, 0.0136], ["N", 0.1681, 0.1672, 0.0136], ["N", 0.3329, 0.4992, 0.0145], ["N", 0.5002, 0.8363, 0.0139], ["N", 0.4986, 0.3365, 0.0134], ["N", 0.6627, 0.6675, 0.0132], ["N", 0.8332, 0.0013, 0.0145], ["N", 0.6649, 0.1664, 0.0139], ["N", 0.8314, 0.5004, 0.0125], ["N", 0.9983, 0.8314, 0.0126], ["N", 0.9988, 0.335, 0.0141], ["Ga", 0.1667, 0.6665, 0.0561], ["Ga", 0.3346, 0.0017, 0.0553], ["Ga", 0.1693, 0.1686, 0.0561], ["Ga", 0.3341, 0.5003, 0.0558], ["Ga", 0.4998, 0.8342, 0.0556], ["Ga", 0.4998, 0.3341, 0.0553], ["Ga", 0.6652, 0.6661, 0.0553], ["Ga", 0.8316, 0.0001, 0.0566], ["Ga", 0.6657, 0.1663, 0.0556], ["Ga", 0.833, 0.4995, 0.0552], ["Ga", 0.9999, 0.8312, 0.0559], ["Ga", 1.0, 0.3338, 0.0558], ["N", 0.0, 0.5, 0.0696], ["N", 0.1667, 0.8333, 0.0696], ["N", 0.0, 0.0, 0.0696], ["N", 0.1667, 0.3333, 0.0696], ["N", 0.3333, 0.6667, 0.0696], ["N", 0.3333, 0.1667, 0.0696], ["N", 0.5, 0.5, 0.0696], ["N", 0.6667, 0.8333, 0.0696], ["N", 0.5, 0.0, 0.0696], ["N", 0.6667, 0.3333, 0.0696], ["N", 0.8333, 0.6667, 0.0696], ["N", 0.8333, 0.1667, 0.0696], ["Ga", 0.0, 0.5, 0.1118], ["Ga", 0.1667, 0.8333, 0.1118], ["Ga", 0.0, 0.0, 0.1118], ["Ga", 0.1667, 0.3333, 0.1118], ["Ga", 0.3333, 0.6667, 0.1118], ["Ga", 0.3333, 0.1667, 0.1118], ["Ga", 0.5, 0.5, 0.1118], ["Ga", 0.6667, 0.8333, 0.1118], ["Ga", 0.5, 0.0, 0.1118], ["Ga", 0.6667, 0.3333, 0.1118], ["Ga", 0.8333, 0.6667, 0.1118], ["Ga", 0.8333, 0.1667, 0.1118], ["N", 0.1667, 0.6667, 0.1255], ["N", 0.3333, 1.0, 0.1255], ["N", 0.1667, 0.1667, 0.1255], ["N", 0.3333, 0.5, 0.1255], ["N", 0.5, 0.8333, 0.1255], ["N", 0.5, 0.3333, 0.1255], ["N", 0.6667, 0.6667, 0.1255], ["N", 0.8333, 1.0, 0.1255], ["N", 0.6667, 0.1667, 0.1255], ["N", 0.8333, 0.5, 0.1255], ["N", 0.0, 0.8333, 0.1255], ["N", 1.0, 0.3333, 0.1255], ["Ga", 0.1667, 0.6667, 0.1676], ["Ga", 0.3333, 1.0, 0.1676], ["Ga", 0.1667, 0.1667, 0.1676], ["Ga", 0.3333, 0.5, 0.1676], ["Ga", 0.5, 0.8333, 0.1676], ["Ga", 0.5, 0.3333, 0.1676], ["Ga", 0.6667, 0.6667, 0.1676], ["Ga", 0.8333, 1.0, 0.1676], ["Ga", 0.6667, 0.1667, 0.1676], ["Ga", 0.8333, 0.5, 0.1676], ["Ga", 0.0, 0.8333, 0.1676], ["Ga", 1.0, 0.3333, 0.1676], ["N", 0.0, 0.5, 0.1814], ["N", 0.1667, 0.8333, 0.1814], ["N", 0.0, 0.0, 0.1814], ["N", 0.1667, 0.3333, 0.1814], ["N", 0.3333, 0.6667, 0.1814], ["N", 0.3333, 0.1667, 0.1814], ["N", 0.5, 0.5, 0.1814], ["N", 0.6667, 0.8333, 0.1814], ["N", 0.5, 0.0, 0.1814], ["N", 0.6667, 0.3333, 0.1814], ["N", 0.8333, 0.6667, 0.1814], ["N", 0.8333, 0.1667, 0.1814], ["Ga", 0.0, 0.5, 0.2235], ["Ga", 0.1667, 0.8333, 0.2235], ["Ga", 0.0, 0.0, 0.2235], ["Ga", 0.1667, 0.3333, 0.2235], ["Ga", 0.3333, 0.6667, 0.2235], ["Ga", 0.3333, 0.1667, 0.2235], ["Ga", 0.5, 0.5, 0.2235], ["Ga", 0.6667, 0.8333, 0.2235], ["Ga", 0.5, 0.0, 0.2235], ["Ga", 0.6667, 0.3333, 0.2235], ["Ga", 0.8333, 0.6667, 0.2235], ["Ga", 0.8333, 0.1667, 0.2235], ["N", 0.1667, 0.6667, 0.2373], ["N", 0.3333, 1.0, 0.2373], ["N", 0.1667, 0.1667, 0.2373], ["N", 0.3333, 0.5, 0.2373], ["N", 0.5, 0.8333, 0.2373], ["N", 0.5, 0.3333, 0.2373], ["N", 0.6667, 0.6667, 0.2373], ["N", 0.8333, 1.0, 0.2373], ["N", 0.6667, 0.1667, 0.2373], ["N", 0.8333, 0.5, 0.2373], ["N", 0.0, 0.8333, 0.2373], ["N", 1.0, 0.3333, 0.2373], ["H", 0.3333, 1.0, 0.2592], ["H", 0.1667, 0.1667, 0.2592], ["H", 0.3333, 0.5, 0.2592], ["H", 0.5, 0.8333, 0.2592], ["H", 0.6667, 0.6667, 0.2592], ["H", 0.6667, 0.1667, 0.2592], ["H", 0.8333, 0.5, 0.2592], ["H", 0.0, 0.8333, 0.2592], ["H", 1.0, 0.3333, 0.2592], ["O", 0.5119, 0.3649, 0.7825], ["Zr", 0.6515, 0.7222, 0.8247], ["O", 0.4766, 0.6557, 0.7961], ["O", 0.7566, 0.519, 0.9025], ["O", 0.6437, 0.152, 0.9118], ["Ga", 0.6423, 0.6723, 0.9447], ["O", 0.6525, 0.3205, 0.9598], ["Ga", 0.0733, 0.4921, 0.9246], ["O", 0.7242, 0.3267, 0.6405], ["O", 0.1623, 0.1521, 0.9157], ["Ga", 0.995, 0.8284, 0.6638], ["O", 0.7173, 0.6089, 0.7386], ["O", 0.1005, 0.785, 0.8596], ["O", 0.7677, 0.9024, 0.7321], ["Ga", 0.4561, 0.7744, 0.7703], ["Ga", 0.0354, 0.2675, 0.763], ["Ga", 0.9755, 0.8729, 0.7836], ["O", 0.8204, 0.1458, 0.9619], ["O", 0.7918, 0.7992, 0.7957], ["Ga", 0.6258, 0.4045, 0.8163], ["O", 0.0077, 0.0566, 0.8596], ["O", 0.4765, 0.7088, 0.7345], ["Zr", 0.9721, 0.992, 0.7176], ["Zr", 0.4604, 0.138, 0.9299], ["O", 0.9593, 0.3784, 0.7793], ["O", 0.5638, 0.6798, 0.6885], ["Ga", 0.1835, 0.697, 0.6677], ["Zr", 0.9661, 0.3556, 0.8294], ["Ga", 0.4287, 0.317, 0.8636], ["O", 0.6377, 0.0051, 0.6944], ["Zr", 0.1111, 0.3793, 0.6847], ["O", 0.168, 0.3314, 0.9621], ["Zr", 0.7012, 0.0234, 0.932], ["O", 0.9733, 0.842, 0.905], ["Ga", 0.642, 0.7138, 0.7251], ["O", 0.5214, 0.988, 0.6428], ["O", 0.9269, 0.1538, 0.8198], ["O", 0.525, 0.495, 0.6429], ["O", 0.6826, 0.3144, 0.739], ["O", 0.8397, 0.6678, 0.6418], ["O", 0.7839, 0.4992, 0.7954], ["O", 0.08, 0.568, 0.8183], ["O", 0.2301, 0.5865, 0.6937], ["O", 0.99, 0.1534, 0.6915], ["O", 0.3002, 0.2774, 0.8331], ["O", 0.3353, 0.7012, 0.6433], ["Zr", 0.8117, 0.4797, 0.9412], ["Zr", 0.7218, 0.3124, 0.8803], ["Ga", 0.6788, 0.4479, 0.7599], ["O", 0.9411, 0.5548, 0.74], ["O", 0.0331, 0.5314, 0.6449], ["O", 0.1096, 0.3951, 0.7307], ["Zr", 0.0645, 0.5939, 0.7762], ["O", 0.9775, 0.9705, 0.6404], ["Ga", 0.6867, 0.0182, 0.7352], ["O", 0.534, 0.1889, 0.6797], ["O", 0.2039, 0.8454, 0.9622], ["O", 0.679, 0.4924, 0.6838], ["O", 0.8478, 0.7902, 0.6913], ["O", 0.8115, 0.137, 0.6425], ["O", 0.3103, 0.9645, 0.9103], ["O", 0.899, 0.3616, 0.6931], ["Ga", 0.0058, 0.0274, 0.8985], ["Ga", 0.2753, 0.2777, 0.7279], ["O", 0.3763, 0.4081, 0.8889], ["O", 0.1181, 0.9738, 0.6902], ["Zr", 0.3274, 0.8033, 0.9379], ["O", 0.1629, 0.3231, 0.7939], ["O", 0.2966, 0.3736, 0.6921], ["O", 0.5417, 0.5076, 0.8296], ["O", 0.3572, 0.2016, 0.9584], ["Ga", 0.2914, 0.5574, 0.7323], ["O", 0.0293, 0.7431, 0.7937], ["Zr", 0.9621, 0.6559, 0.8339], ["O", 0.1508, 0.6805, 0.9127], ["Zr", 0.32, 0.0303, 0.6794], ["O", 0.5641, 0.9577, 0.7649], ["O", 0.4915, 0.5088, 0.9578], ["O", 0.8358, 0.0254, 0.9024], ["Zr", 0.3755, 0.4287, 0.7966], ["O", 0.1023, 0.0319, 0.7988], ["O", 0.3585, 0.1927, 0.7091], ["Ga", 0.9033, 0.6859, 0.722], ["O", 0.8921, 0.3947, 0.9115], ["O", 0.4983, 0.2674, 0.8981], ["O", 0.1025, 0.1523, 0.7436], ["O", 0.5007, 0.9988, 0.9585], ["O", 0.9915, 0.8505, 0.7437], ["Ga", 0.805, 0.695, 0.8893], ["O", 0.8634, 0.4554, 0.8504], ["Ga", 0.1035, 0.1548, 0.8241], ["Zr", 0.847, 0.479, 0.669], ["O", 0.6781, 0.8412, 0.9602], ["O", 0.9941, 0.5098, 0.9605], ["O", 0.7938, 0.6464, 0.9591], ["O", 0.4212, 0.6534, 0.8607], ["O", 0.6806, 0.879, 0.8532], ["O", 0.3349, 0.859, 0.6873], ["O", 0.8002, 0.6911, 0.8501], ["O", 0.1183, 0.3913, 0.8546], ["Ga", 0.6605, 0.1404, 0.664], ["O", 0.3565, 0.4367, 0.7506], ["O", 0.6588, 0.7083, 0.9055], ["O", 0.7968, 0.2043, 0.8592], ["O", 0.1088, 0.2957, 0.6433], ["O", 0.0028, 0.6753, 0.687], ["O", 0.2137, 0.4663, 0.9134], ["Ga", 0.9581, 0.1141, 0.6539], ["O", 0.6464, 0.8039, 0.6426], ["O", 0.8553, 0.1792, 0.7423], ["O", 0.2609, 0.6622, 0.7624], ["O", 0.3439, 0.1782, 0.6459], ["O", 0.5741, 0.2935, 0.8474], ["O", 0.3314, 0.6653, 0.9626], ["Ga", 0.6816, 0.6629, 0.6622], ["Zr", 0.5003, 0.818, 0.672], ["Ga", 0.5563, 0.7764, 0.8839], ["O", 0.1614, 0.8432, 0.6445], ["Ga", 0.8387, 0.0609, 0.8558], ["O", 0.5125, 0.8545, 0.9132], ["Zr", 0.4732, 0.3432, 0.6756], ["Ga", 0.8588, 0.3492, 0.7348], ["Zr", 0.2911, 0.3339, 0.932], ["Ga", 0.136, 0.8294, 0.8968], ["Ga", 0.2775, 0.4907, 0.8748]]}, "definitions": "The barrier for holes is the channel's valence edge less the insulator's, and that for electrons is the insulator's conduction edge less the channel's. By our own rule, the glass's valence edge passes over one filled level for every 20 anions, which in oxides usually puts it 0.2 to 0.7 eV under the highest, and with nitrogen can put it further. Its conduction edge passes over up to as many empty levels that are spread over fewer than ten atoms.", "run_times": ["r²SCAN and HSE06 on the channel's crystal (4 atoms): 11 s on 16 vCPUs (Intel Xeon).", "melt, quench and vibrations of the glass with PET-MAD, 6 runs (108 atoms): 845 to 2,530 s each on 4 vCPUs (AMD EPYC, Intel Xeon).", "r²SCAN relaxation of the glass in the DFT code, 6 runs (108 atoms): 100 to 278 s each on 16 vCPUs (AMD EPYC, Intel Xeon).", "levels of the glass in the DFT code, once with HSE06 and twice with dielectric-dependent PBE0, 6 runs (108 atoms): 224 to 487 s each on 16 vCPUs (AMD EPYC, Intel Xeon).", "melt and quench of the insulator on the channel with PET-MAD, 10 runs (293 atoms): 743 to 3,236 s each on 16 vCPUs (AMD EPYC, Intel Xeon).", "r²SCAN relaxation of the stack in the DFT code, 10 runs (383 atoms): 371 to 941 s each on 16 vCPUs (AMD EPYC, Intel Xeon)."]}